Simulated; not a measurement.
{"formula": "Na3Ce2YS6", "space_group": "C2/m", "property": "effective masses", "method": {"name": "r²SCAN without spin–orbit coupling or phonons, as the bare bands' conductivity masses, averaged over each edge's carriers at 300 K", "program": "The DFT code and BoltzTraP2 26.3.1", "known_error": "We have no test on magnets or on bands as narrow as its holes', whose masses depend strongly on the functional, and whose real carriers often hop as small polarons."}, "notes": ["A carrier's mass is the harmonic mean over directions.", "The distance to the next band is the least at one k-point, among the states within 0.1 eV of the edge.", "A density-of-states mass is that of one band with both spins which would hold as many carriers.", "The moments are held in their order, which a real crystal may have lost at 300 K. Another order, even of nearly the same energy, can halve or double a heavy mass.", "Values are capped at 50 mₑ. A heavier mass is only rough, and the interpolation's noise can make it far too light.", "Coordinates of k are in the reciprocal axes of the conventional cell.", "The remaining notes are on the crystal's structure and ground state.", "r²SCAN leaves the 4f electron of trivalent Ce at the Fermi level, which can make an insulator a metal. A partly filled 4f shell has several states in r²SCAN, and a calculation can end in one that is up to 0.1 eV per atom above the lowest.", "Beside the open 4f shell of trivalent Ce, Eu or Yb, the gap in r²SCAN usually opens at the 4f levels, and was 4 to 8 times too narrow in our tests on five oxides.", "r²SCAN can choose the wrong magnetic order, or give one to a crystal that really has none."], "caution": "Some of these results are doubtful; see the notes after them.", "structure": {"cell": {"a": 7.11, "b": 12.321, "c": 7.033, "beta": 109.72}, "sites": [["Na", "2a", 0, 0, 0], ["Na", "4g", 0, 0.3337, 0], ["Ce", "4h", 0, 0.1666, 0.5], ["Y", "2d", 0, 0.5, 0.5], ["S", "4i", 0.2536, 0, 0.7314], ["S", "8j", 0.2396, 0.3381, 0.7332]], "relaxed_in": "r²SCAN", "starting_structure": "a calculated one from the Alexandria database"}, "values": {"electron_mass_mₑ": 2.7, "electron_masses_by_direction_mₑ": {"normal to the ab plane": 2.0, "along b": 3.2, "along a": 3.2}, "electron_density_of_states_mass_mₑ": 2.4, "effective_density_of_conduction_states_at_300_K_per_cm3": 9.2e+19, "conduction_bottom_at": "zone-boundary point k = (0, 1, 0)", "distance_to_the_next_conduction_band_of_its_spin_eV": 0.0, "distance_to_the_conduction_bottom_of_the_other_spin_eV": 0.13, "hole_mass_mₑ": 45, "hole_masses_by_direction_mₑ": {"along a": 31, "along b": 31, "normal to the ab plane": "over 50"}, "hole_density_of_states_mass_mₑ": 14, "effective_density_of_valence_states_at_300_K_per_cm3": 1.3e+21, "valence_top_at": "Γ", "distance_to_the_next_valence_band_of_its_spin_eV": 0.0, "distance_to_the_valence_top_of_the_other_spin_eV": 2.05}, "ground_state": {"method": "r²SCAN", "program": "dft", "energy_above_hull_meV_per_atom": 4, "magnetic_order": "ferromagnetic", "kind_of_order_is_decided_in_this_method": false}, "notes_on_the_results": {"notes": ["Holes, whose edge lies at Γ: 30.8 mₑ along a, 31.0 along b and 640 normal to the ab plane, with a harmonic mean of 45.2. Their density-of-states mass, that of one band with both spins which would hold as many carriers as all their valleys do, is 14.2 mₑ. At the edge's own wavevector, the next band of its spin lies 0.11 eV lower. Among the states within 0.1 eV of the edge, that vertical distance falls to zero. The other spin's edge lies about 2.05 eV lower.", "The gap of these bands, 0.79 eV, is well under HSE06's, 2.89, so their edges may be other states than the real ones, or have other shapes.", "The conduction band may be cerium's 4f, which r²SCAN misplaces.", "The remaining notes are on the crystal's structure and ground state.", "The magnetic order is undecided, since the lowest states are too close to rank with confidence.", "The gap depends on the order: in r²SCAN and on the same k-points, another state, with opposed spins and no net moment, has a gap that is 0.11 eV wider."]}, "run_times": {"this_property": ["r²SCAN single point with band energies, 6 runs (12 atoms, 135 k-points, spin-polarised): from 46 s (bands at 1 k-point) to 1.8 min (bands at 320 k-points) on 16 vCPUs (Intel Xeon), summing to 7.4 min.", "BoltzTraP2, band interpolation and Boltzmann transport (12 atoms, 12 bands, 546 irreducible k-points): 8 s on 4 vCPUs (AMD EPYC).", "Together these used 2.0 vCPU-hours."]}}